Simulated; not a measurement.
{"formula": "Sr2ZnSbN", "space_group": "P2_1/m", "property": "large polarons", "method": {"name": "r²SCAN+rVV10, by Fröhlich's model and Feynman's solution of it, from the band masses, the Born charges and the vibrations at Γ, with the response to a field in r²SCAN", "program": "dft", "known_error": "In our tests on six simple semiconductors and halides, the electrons' coupling lay within 20% of the value that follows from measurements in five (listed by Devreese, arXiv:cond-mat/0004497) and was half of it in CuCl (whose measured phonon we took from memory), and holes, edges of d or f bands and compounds of Pb, Bi or Po weren't tested."}, "notes": ["Spin–orbit coupling is left out. Where an edge is made of the levels of Sb, other than s levels, it can change that carrier's mass severalfold, and the other values change with the mass.", "Masses are in electron masses, at the polar phonons' energy from each band edge, and α is the Fröhlich coupling. The model leaves out short-range forces, which can trap a carrier whatever its α.", "Here k is in the reciprocal vectors of the cell that is given.", "The remaining notes are on the crystal's structure and ground state.", "Without spin–orbit coupling, a narrow gap in r²SCAN+rVV10 of a compound of Sb, Te, Hg or Tl can be too wide as well as too narrow."], "caution": "Some of these results are doubtful; see the notes after them.", "structure": {"cell": {"a": 7.069, "b": 4.184, "c": 8.776, "beta": 108.42}, "sites": [["Sr", "2e", 0.1888, 0.25, 0.3687], ["Sr", "2e", 0.1959, 0.25, 0.9686], ["Zn", "2e", 0.5506, 0.25, 0.7585], ["Sb", "2e", 0.68, 0.25, 0.3011], ["N", "2e", 0.8327, 0.25, 0.8316]], "relaxed_in": "r²SCAN+rVV10", "starting_structure": "a calculated one from the Alexandria database"}, "values": {"electron_frohlich_coupling": 1.14, "electron_polaron_binding_meV": 38, "electron_polaron_mass_m_e": 0.92, "hole_frohlich_coupling": 0.8, "hole_polaron_binding_meV": 26, "hole_polaron_mass_m_e": 0.28, "mean_longitudinal_polar_phonon_meV": 32}, "ground_state": {"method": "r²SCAN+rVV10", "program": "dft", "energy_above_hull_meV_per_atom": 0, "magnetic_order": "none"}, "notes_on_the_results": {"notes": ["ε∞ is 8.14 and ε₀ is 16.7, and 1/ε∞ − 1/ε₀, as a mean over directions, is 0.0631. The longitudinal polar modes that screen most lie between 17 and 77 meV. One mean stands for them only roughly.", "Electrons, at a point near k = (0.32, 0.5, −0.24): the conductivity mass is 0.74, and α uses ⟨√m⟩² = 0.72, over 2 bands. Summed over the polar modes, α is 1.14, and with a mean phonon of 32 meV the length √(ħ/2mω) is 12.8 Å. The polaron is bound by 37.5 meV, and its mass is 0.92. By direction and band, the masses run from about 0.36 to 1.4 or more, so one mass stands for them only roughly.", "Holes, at Γ: the conductivity mass is 0.23, and α uses ⟨√m⟩² = 0.34. Summed over the polar modes, α is 0.80, and with a mean phonon of 32 meV the length √(ħ/2mω) is 18.5 Å. The polaron is bound by 26.2 meV, and its mass is 0.28. With the band's anisotropy, the coupling is taken to add to the polaron's mass as α = 1.16 would in a round band. By direction and band, the masses run from about 0.088 to 1.3 or more, so one mass stands for them only roughly.", "With so narrow a calculated gap, ε∞ and a light band's mass can be far off, and the polarons' values with them."]}, "run_times": {"this_property": ["r²SCAN+rVV10 finite-difference Γ-point phonons with their ground state (10 atoms, 96 k-points): 80 s on 16 vCPUs (AMD EPYC).", "r²SCAN DFPT permittivity and Born charges with their ground state (10 atoms, 96 k-points, 260-point k-mesh for the density and further k-points of its own for the field's response): 94 s on 16 vCPUs (AMD EPYC).", "r²SCAN+rVV10 single point with band energies, 2 runs (10 atoms, 96 k-points): 10 s (bands at 105 k-points) and 12 s (bands at 197 k-points) on 16 vCPUs (AMD EPYC).", "r²SCAN+rVV10 single point with band energies, 2 runs (10 atoms, 96 k-points): 7 s (bands at 1 k-point) and 8 s (bands at 6 k-points) on 4 vCPUs (AMD EPYC).", "Together these used 53 vCPU-minutes."]}}